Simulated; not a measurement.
{"formula": "Nb6VSn", "space_group": "Pm-3", "property": "relaxed structure and formation energy", "method": {"name": "r²SCAN", "program": "dft", "known_error": "On magnetic metals in our tests, it missed measured formation enthalpies by 0.08 eV per atom and volumes by 2% on average. Its competing phases and elements may have used any of our builds. Put on one zero, their energies agreed within 0.13 meV per atom in nine of ten, but about one magnetic run in fifty ended in another state."}, "notes": ["A learned potential took the relaxation's first steps, and DFT finished it. No distortion of lower symmetry was looked for, except any that an order of spins or orbitals brings, so the crystal may be unstable against one.", "The values with spin–orbit coupling rest on a further run, with no atom moved and the spins started along c. All the others leave it out.", "The hull is built from a list of measured and predicted phases of these elements, in the same method. Most of those were relaxed by a learned potential and then loosely by DFT, which in a few left the potential's cell as it was.", "In our tests the cohesive energies of 22 transition metals missed by 0.4 eV per atom on average, and a compound carries its elements' errors in proportion.", "The states at the Fermi level are averaged over about 0.1 eV.", "The formation energy is relative to bcc Nb, bcc V and grey Sn.", "Our list of phases has no other structure of this formula, so none was compared.", "r²SCAN puts grey tin, the reference for Sn, about 0.1 eV per atom too far below white tin, the metal (against the real difference in Mehl et al., arXiv:2010.07168). So a metal's formation energy can be about 0.1 eV too high for each Sn atom, as our fit to measured intermetallics also finds, with a wide scatter. That changes its energy above the hull only where elemental Sn is a competing phase.", "r²SCAN can give a metal moments that are too large, or that the real one lacks, and can choose the wrong order."], "values": {"formation_energy_eV_per_atom": -0.124, "energy_above_hull_meV_per_atom": 6, "cohesive_energy_eV_per_atom": 5.94, "band_gap_eV": 0.0, "states_at_fermi_level_per_eV_per_atom": 0.67, "unenhanced_sommerfeld_coefficient_mJ_per_K2_per_mol_of_atoms": 1.58, "density_g_per_cm3": 8.41, "volume_Å3_per_atom": 17.95, "magnetic_order": "ferromagnetic", "kind_of_order_is_decided_in_this_method": true, "net_moment_μB_per_formula_unit": 0.7, "formation_energy_with_spin_orbit_eV_per_atom": -0.124, "band_gap_with_spin_orbit_eV": 0.0, "states_at_fermi_level_with_spin_orbit_per_eV_per_atom": 0.69, "dimensions_of_bonding": 3, "is_polar": false, "nearest_neighbours_Å": {"Nb–Nb": 2.51, "Nb–V": 2.9, "Nb–Sn": 2.95}, "neighbours": {"Nb": "10 Nb (1 at 2.51, 1 at 2.72 and 8 at 3.21 Å), 2 V at 2.90 Å and 2 Sn at 2.95 Å", "V": "12 Nb at 2.90 Å [distorted icosahedron]", "Sn": "12 Nb at 2.95 Å [icosahedron]"}, "lowest_mixture_of_other_formulas": [{"formula": "Nb12VSn3", "space_group": "Pmmm", "share_of_atoms": 0.667, "formation_energy_eV_per_atom": -0.183, "structure_is_from": "Alexandria"}, {"formula": "Nb", "share_of_atoms": 0.208}, {"formula": "NbV2", "space_group": "P6_3/mmc", "share_of_atoms": 0.125, "formation_energy_eV_per_atom": -0.063, "structure_is_by_analogy": true}], "energy_above_that_mixture_meV_per_atom": 6}, "structure": {"cell": {"a": 5.237}, "sites": [["Nb", "6f", 0.2401, 0, 0.5], ["V", "1a", 0, 0, 0], ["Sn", "1b", 0.5, 0.5, 0.5]], "relaxed_in": "r²SCAN", "before_relaxation": {"source": "a calculated one from the Alexandria database", "space_group": "Pm-3", "cell": {"a": 5.259}, "sites": [["Nb", "6f", 0.2413, 0, 0.5], ["V", "1a", 0, 0, 0], ["Sn", "1b", 0.5, 0.5, 0.5]]}}, "run_times": {"relaxation_and_ground_state": ["The learned potential PET-OMat, first guess at the structure, which DFT may not use (8 atoms): 9 s on 4 vCPUs (AMD EPYC).", "r²SCAN single point, 6 runs (8 atoms): from 8 s (432 k-points, light settings) to 40 s (1,024 k-points, spin-polarised) on 4 vCPUs (AMD EPYC), summing to 1.8 min.", "r²SCAN single point, 6 runs (spin-polarised): from 14 s (16 atoms, 6×6×6 k-mesh, light settings) to 1.7 min (32 atoms, 256 k-points) on 16 vCPUs (AMD EPYC), summing to 4.8 min.", "r²SCAN relaxation, 3 runs (spin-polarised): from 10 s (8 atoms, 250 k-points, 5 steps) to 62 s (32 atoms, 64 k-points, 4 steps) on 16 vCPUs (AMD EPYC), summing to 98 s.", "r²SCAN single point with band energies (8 atoms, 1,024 k-points, bands at 100 k-points, spin-polarised): 15 s on 16 vCPUs (AMD EPYC).", "r²SCAN single point with density of states (8 atoms, 128 k-points, 1,024-point k-mesh for the density of states, spin-polarised): 19 s on 4 vCPUs (AMD EPYC).", "r²SCAN+SOC single point with density of states (8 atoms, 128 k-points, 1,024-point k-mesh for the density of states): 35 s on 16 vCPUs (AMD EPYC).", "Together these used 2.1 vCPU-hours."]}}